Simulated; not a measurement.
{"formula": "HfAu2", "space_group": "I4/mmm", "property": "magnetic ground state among collinear orders", "method": {"name": "r²SCAN", "program": "dft", "known_error": "On metals with no moment on V to Ni or in an f shell in our tests, it told rightly whether a magnet has a net moment or is an antiferromagnet in 4 of 7, gave moments to 7 of 18 that have no magnetic order, and made weak magnets' moments several times too large."}, "notes": ["The moments are spins alone, and a site's is that within a sphere whose radius is about 0.4 of its atom's shortest bond.", "The values with spin–orbit coupling rest on a further run, with no atom moved and the spins started along c. All the others leave it out.", "The polarisation is averaged over about 0.1 eV."], "caution": "Some of these results are doubtful; see the notes after them.", "values": {"magnetic_order": "ferromagnetic", "kind_of_order_is_decided_in_this_method": false, "net_moment_μB_per_formula_unit": 0.17, "magnetisation_T": 0.036, "site_moments_μB": {"Hf": 0.09}, "spin_polarisation_at_fermi_level_percent": 27, "with_spin_orbit": {"net_spin_moment_μB_per_formula_unit": 0.11}, "without_it_on_the_same_k_points": {"net_spin_moment_μB_per_formula_unit": 0.17}, "list_of_orders": [{"order": "parallel spins", "energy_meV_per_magnetic_atom": 0}, {"order": "no moments", "energy_meV_per_magnetic_atom": 3.2}]}, "structure": {"cell": {"a": 3.553, "c": 8.722}, "sites": [["Hf", "2a", 0, 0, 0], ["Au", "4e", 0, 0, 0.3325]], "relaxed_in": "r²SCAN", "starting_structure": "a calculated one from the Materials Project"}, "ground_state": {"method": "r²SCAN", "program": "dft", "energy_above_hull_meV_per_atom": 0}, "notes_on_the_results": {"notes": ["By their coarse meshes of k-points, the list's energies can be several meV off.", "The magnetic order is undecided, since the lowest states are too close to rank with confidence. The values are for one of them. DFT often gives a metal weak moments that the real one lacks, so this one's may not be real.", "This is the lowest state found from five collinear starts. The list's distances and energies, per Hf, are from rougher runs with fewer k-points, on the structure relaxed from parallel spins. With the two compared states relaxed and with the full k-points, the best other state lies 3.9 meV per Hf higher."]}}